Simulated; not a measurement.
{"formula": "SrZn2F7", "space_group": "Cmmm", "property": "magnetic moments under pressure", "method": {"name": "r²SCAN, from cells of slightly less and more volume with the shape and atoms relaxed, at 0 K", "program": "dft", "known_error": "In our tests of r²SCAN on three strongly magnetic metals, the net moment's fall with pressure was within 12% of the measured one in two of them, but three times too small in YFe₂, and in 29 crystals whose d ln m/d ln V was 1 or more, another meta-GGA found no magnetic order in half, and typically differed by a factor of two in the rest."}, "notes": ["The remaining notes are on the crystal's structure and ground state.", "r²SCAN can give a metal moments that are too large, or that the real one lacks, and can choose the wrong order."], "caution": "Some of these results are doubtful; see the notes after them.", "values": {"log_moment_slope_with_log_volume": 0.08, "hydrostatic_bulk_modulus_GPa": 83.2}, "structure": {"cell": {"a": 6.428, "b": 10.079, "c": 7.584}, "sites": [["Sr", "2a", 0, 0, 0], ["Sr", "2d", 0, 0, 0.5], ["Zn", "8n", 0, 0.3119, 0.2524], ["F", "4i", 0, 0.3233, 0], ["F", "4j", 0, 0.2654, 0.5], ["F", "4l", 0, 0.5, 0.3178], ["F", "16r", 0.185, 0.1347, 0.2397]], "relaxed_in": "r²SCAN", "starting_structure": "a calculated one from the Alexandria database"}, "ground_state": {"method": "r²SCAN", "program": "dft", "energy_above_hull_meV_per_atom": 82, "magnetic_order": "ferromagnetic"}, "notes_on_the_results": {"notes": ["With 2% less and more volume (steps of 0.02 in ln V), and the shape and atoms relaxed, in the same magnetic order, the pressure changes by +1.79 and −1.54 GPa, which is a bulk modulus of 83.2 GPa. Each 1% of volume changes a by 0.50%, b by 0.27% and c by 0.23%.", "The integral of the spin density's size, which is 0.11 μB per atom, changes by −0.17% when squeezed and by +0.16% when stretched, so d ln m/d ln V is 0.08. The net moment doesn't change.", "In this method a strain lowers the structure's energy, so it is mechanically unstable, and these results are for it with its symmetry kept.", "The remaining notes are on the crystal's structure and ground state.", "The crystal's relaxation began in space group Cmmm with 10 atoms in the primitive cell, and didn't keep that symmetry.", "The ground state's Fermi level lies about 0.4 eV below a gap of about 5.6 eV, with 2 holes between them for every 20 atoms. The crystal's carriers and moments are those of holes in its anions' p bands. A functional without exact exchange spreads such holes too far, and so can a hybrid on the same symmetric structure. A real crystal would probably trap them, on single anions or in bonds between two, and not be a magnetic metal."]}, "run_times": {"this_property": ["r²SCAN relaxation in a fixed cell, 8 runs (40 atoms, 216 k-points, spin-polarised): from 83 s to 1.9 min (both of those: 3 steps) on 16 vCPUs, summing to 13 min."]}}